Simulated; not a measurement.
{"subject": "A step of wet etching: the Si–O bond of SiF₃–OSiH₃, attacked in water by H₂F₃⁻, with 3 further water molecules", "context": "The cluster is a free molecule that stands for one site of SiO₂, with no lattice to hold it. The etchant is met in concentrated HF. Clusters and etchants are crossed systematically, so this needn't be a workable etch, and one step's rate isn't a film's etch rate.", "cluster_smiles": "F[Si:1](F)(F)[O:2][SiH3]", "etchant_smiles": "[F-:3].F.F", "numbered_atoms": "1 is the centre, 2 leaves it, and 3 or an atom like it attacks. Protons on N, O, S and halogens are free to move, so the names are of the starting forms.", "total_charge": -1, "method": {"search": "A learned potential (OrbMol-v2), with a correction for the solvent that we fitted to DFT, searched at random for the complexes, intermediates and saddles, with protons passing directly or by way of the other molecules. It kept only paths on which the named etchant breaks the named bond, though a water may bind the centre too, and which leave the cluster's other bonds whole. So an attack by another of the molecules, on another bond or on a capping group may be faster. Most of that search ran on a quicker network that we taught to copy the potential, which then refined the lowest. All structures are closed shells, so no path by way of radicals, or of the solid's own electrons and holes, was searched.", "structures_and_vibrations": "B3LYP-D4 in PySCF, in a C-PCM continuum of water with SMD's radii (but at least 2 Å for metals), then converged the lowest candidates, followed each saddle downhill to both its ends by relaxations in short steps, and gave the vibrations, by differences of its forces. Its basis is def2-SVP on H to F, and def2-TZVP on heavier atoms without the main groups' f functions, with diffuse functions on N, chalcogens and halogens. Every structure, vibration and energy here is from DFT or beyond. ", "energies": "Final energies are single points by PySCF, in the def2-TZVPD basis with density fitting, in SMD's continuum of water at 25 °C, with SMD18's radii for Br and I and at least 2 Å for each metal. Elements past Kr have def2's scalar-relativistic core potentials, and there is no other relativity, no spin–orbit coupling and no counterpoise correction. The second continuum is C-PCM, with 1.2 times the van der Waals radii (1.32 Å for H, and at least 2.4 Å for metals) and no surface tensions. The values in a vacuum are on the same structures. There most ions with two or more negative charges don't bind their last electrons, which only the basis holds in. CCSD(T) is a composite estimate of its basis limit in a vacuum, with ωB97M-V's solvation energy added: Hartree–Fock in quadruple zeta, MP2's correlation extrapolated from triple and quadruple zeta (both by PySCF), and Psi4's DLPNO-CCSD(T) less its local MP2 in triple zeta, with its normal cut-offs, but for a tight one on pairs and looser ones on triples. The bases are jun-cc-pV(n+d)Z for H, B to F and Al to Cl, cc-pwCVnZ for the d block, and aug-cc-pwCVnZ less its highest diffuse shell for the heavier p block, with core potentials from Cu on. The d block's outer cores and the heavier p block's d shells are correlated, and other cores are frozen. On 14 small reactions of ours, the local approximation was 0.014 eV (0.6% of their mean size) from canonical CCSD(T) on average, and at most 0.04 eV (3%), and bound every complex a little too weakly.", "charges_and_bond_orders": "Charges, Wiberg's bond orders (both in intrinsic atomic orbitals) and frontier levels are ωB97M-V's in SMD. Atoms are numbered by their lines in that point's own structure, and angles are in degrees.", "free_energies": "A free energy adds to each method's energy the zero-point and thermal terms of a rigid rotor and harmonic oscillator, with Grimme's free-rotor entropy for soft modes, at 1 mol/L. Each state is the lowest arrangement that was found for it, with no symmetry number or entropy of conformers, so values are for one bond. Changes of conformer and of hydrogen bonds, the moves of protons away from an intermediate's centre or within the reactants' and products' complexes, and a metal's uptake of water are all taken to be fast.", "barriers_and_rates": "The barrier is the largest rise in free energy along the path, from the separate reactants, their complex, or any intermediate that is reached before that rise's top. B3LYP-D4, with estimated thermal terms, judges which minima off the path are so reached. But where such a minimum seemed deep enough to raise the barrier, and its way in lay within about 30 kJ/mol of that top, ωB97M-V at 25 °C settles it for all methods. Every method's barrier is along the path that is lowest by ωB97M-V, which needn't be its own lowest. Rates are Eyring's, with no tunnelling or recrossing. The continuum is that of pure water at 25 °C at every temperature, which is a rough stand-in for a hot or concentrated bath, and its own entropy is counted in the energy. Bringing molecules together costs a gas's entropy here, so a barrier from the separate reactants probably grows too fast with temperature, by roughly 15 kJ/mol in 100 K, and these rates give no reliable activation energy."}, "known_errors": "These calculations missed their check against measurements, in every method. On 31 measured rates of molecules in water, ωB97M-V's barriers are 13 kJ/mol (17%) off on average, which is over a hundredfold in rate. It orders 49 of 53 clearly different pairs of molecules' rates rightly, but its differences are about as far off as the measured ones are large. Against 19 etch rates of Si, Ge and their compounds, each taken as one site's barrier, it's 27 kJ/mol (30%) off, and orders only 16 of 21 clear pairs rightly, so it doesn't predict selectivities. Its 22 activation energies are 30 kJ/mol (51%) too low on average. No molecule tested an oxidation, fluoride's attack on Si, or any bond of Si or Ge but Si–O, and nothing tested HfO₂, ZrO₂, a low-k film or any III–V compound but AlN. For Si–O bonds, ωB97M-V's barriers are 13 kJ/mol (19%) too high on average for four methylsiloxanes with H₃O⁺ and OH⁻, but 30 (30%) too low against six etch rates of silica. In our own tests, three new searches in place of the one, with an earlier and less thorough way of following them up, moved 102 barriers by 4 kJ/mol (6%) on average, 13 of them by over 10, and by at most 26. Converging and vibrating the structures again in a triple-zeta basis on every atom moved 21 smaller cases' barriers by 1.2 kJ/mol (1.4%) on average, and by at most 4. The forces leave out the grid's response. Adding it, on a finer grid, moved 34 structures' free energies by 0.3 kJ/mol on average (0.4% of a typical barrier), and by at most 3.", "separate_reactants": {"about": "The zero of every level is the cluster alone at 1 mol/L, and the etchant together with its waters at 1 mol/L, each in the continuum.", "cluster": {"centre": "Si2", "centre's_charge": 2.16, "centre's_neighbours": [{"atoms": "Si2–O5", "group": "O(Si), which leaves", "length_ang": 1.569, "bond_order": 0.81, "charge": -1.02, "hydrogen_bonds_accepted": 0}, {"atoms": "Si2–F1", "group": "F", "length_ang": 1.585, "bond_order": 0.66, "charge": -0.57, "hydrogen_bonds_accepted": 0, "angle_from_the_leaving_atom": 112}, {"atoms": "Si2–F3", "group": "F", "length_ang": 1.586, "bond_order": 0.66, "charge": -0.57, "hydrogen_bonds_accepted": 0, "angle_from_the_leaving_atom": 112}, {"atoms": "Si2–F4", "group": "F", "length_ang": 1.586, "bond_order": 0.66, "charge": -0.57, "hydrogen_bonds_accepted": 0, "angle_from_the_leaving_atom": 112}], "highest_filled_eV": -11.712, "lowest_empty_eV": 0.612}, "etchant_with_its_waters": {"molecules": "HF₂⁻ + HF + 3 H₂O", "highest_filled_eV": -11.493}}, "mechanism": "associative: the centre takes a new group, and the bond breaks afterwards", "lowest_path_found": [{"point": "the reactants' complex", "molecules": "Si₂H₃OF₃ + HF₂⁻ + HF + 3 H₂O", "free_energy_at_25_C_kJ_per_mol": {"ωB97M-V": 19.2, "PBE0-D3(BJ)": 29.3, "r²SCAN-D4": 14.2, "LC-ωPBE-D3(BJ)": 30.0, "ωB97M-V in C-PCM": 33.4}, "energy_without_thermal_terms_by_ωB97M-V_kJ_per_mol": -39.5, "centre": "Si2", "centre's_charge": 2.11, "centre's_neighbours": [{"atoms": "Si2–O5", "group": "O(Si), which leaves", "length_ang": 1.581, "bond_order": 0.8, "charge": -1.02, "hydrogen_bonds_accepted": 0}, {"atoms": "Si2–F1", "group": "F", "length_ang": 1.584, "bond_order": 0.66, "charge": -0.56, "hydrogen_bonds_accepted": 0, "angle_from_the_leaving_atom": 115}, {"atoms": "Si2–F3", "group": "F", "length_ang": 1.585, "bond_order": 0.66, "charge": -0.57, "hydrogen_bonds_accepted": 0, "angle_from_the_leaving_atom": 115}, {"atoms": "Si2–F4", "group": "F", "length_ang": 1.595, "bond_order": 0.64, "charge": -0.58, "hydrogen_bonds_accepted": 0, "angle_from_the_leaving_atom": 107}]}, {"point": "saddle 1", "what": "Between the two ends of its descents, Si2–F7 forms.", "unstable_mode_per_cm": "47i", "that_mode_mostly_changes": ["Si2–F7"], "free_energy_at_25_C_kJ_per_mol": {"ωB97M-V": 21.8, "PBE0-D3(BJ)": 33.6, "r²SCAN-D4": 20.8, "LC-ωPBE-D3(BJ)": 33.7, "ωB97M-V in C-PCM": 34.3}, "energy_without_thermal_terms_by_ωB97M-V_kJ_per_mol": -41.8, "centre": "Si2", "centre's_charge": 2.09, "centre's_neighbours": [{"atoms": "Si2–O5", "group": "O(Si), which leaves", "length_ang": 1.593, "bond_order": 0.78, "charge": -1.02, "hydrogen_bonds_accepted": 0}, {"atoms": "Si2–F1", "group": "F", "length_ang": 1.592, "bond_order": 0.65, "charge": -0.57, "hydrogen_bonds_accepted": 0, "angle_from_the_leaving_atom": 118}, {"atoms": "Si2–F3", "group": "F", "length_ang": 1.613, "bond_order": 0.61, "charge": -0.59, "hydrogen_bonds_accepted": 0, "angle_from_the_leaving_atom": 103}, {"atoms": "Si2–F4", "group": "F", "length_ang": 1.592, "bond_order": 0.65, "charge": -0.57, "hydrogen_bonds_accepted": 0, "angle_from_the_leaving_atom": 118}, {"atoms": "Si2–F7", "group": "F", "length_ang": 2.355, "bond_order": 0.16, "charge": -0.59, "hydrogen_bonds_accepted": 3, "angle_from_the_leaving_atom": 82}]}, {"point": "intermediate 1", "what": "an adduct", "molecules": "Si₂H₃OF₄⁻ + 2 HF + 3 H₂O", "free_energy_at_25_C_kJ_per_mol": {"ωB97M-V": -23.5, "PBE0-D3(BJ)": -17.4, "r²SCAN-D4": -27.8, "LC-ωPBE-D3(BJ)": -16.7, "ωB97M-V in C-PCM": -11.7}, "energy_without_thermal_terms_by_ωB97M-V_kJ_per_mol": -89.0, "centre": "Si2", "centre's_charge": 2.04, "centre's_neighbours": [{"atoms": "Si2–O5", "group": "O(Si), which leaves", "length_ang": 1.643, "bond_order": 0.7, "charge": -1.03, "hydrogen_bonds_accepted": 0}, {"atoms": "Si2–F1", "group": "F", "length_ang": 1.692, "bond_order": 0.52, "charge": -0.63, "hydrogen_bonds_accepted": 0, "angle_from_the_leaving_atom": 93}, {"atoms": "Si2–F3", "group": "F", "length_ang": 1.647, "bond_order": 0.57, "charge": -0.58, "hydrogen_bonds_accepted": 1, "angle_from_the_leaving_atom": 119}, {"atoms": "Si2–F4", "group": "F", "length_ang": 1.709, "bond_order": 0.49, "charge": -0.61, "hydrogen_bonds_accepted": 1, "angle_from_the_leaving_atom": 91}, {"atoms": "Si2–F7", "group": "F", "length_ang": 1.633, "bond_order": 0.6, "charge": -0.6, "hydrogen_bonds_accepted": 0, "angle_from_the_leaving_atom": 122}]}, {"point": "saddle 2", "what": "Between the two ends of its descents, Si2–F8 forms, H16 moves from O12 to F9, H17 moves from F9 to O10, H18 moves from O10 to O5 and H22 moves from F8 to O12.", "unstable_mode_per_cm": "45i", "that_mode_mostly_changes": ["Si2–F8"], "free_energy_at_25_C_kJ_per_mol": {"ωB97M-V": 1.6, "PBE0-D3(BJ)": 16.9, "r²SCAN-D4": -1.0, "LC-ωPBE-D3(BJ)": 13.3, "ωB97M-V in C-PCM": 17.8}, "energy_without_thermal_terms_by_ωB97M-V_kJ_per_mol": -69.2, "centre": "Si2", "centre's_charge": 2.03, "centre's_neighbours": [{"atoms": "Si2–O5", "group": "O(Si), which leaves", "length_ang": 1.698, "bond_order": 0.62, "charge": -1.0, "hydrogen_bonds_accepted": 1}, {"atoms": "Si2–F1", "group": "F", "length_ang": 1.683, "bond_order": 0.53, "charge": -0.62, "hydrogen_bonds_accepted": 0, "angle_from_the_leaving_atom": 90}, {"atoms": "Si2–F3", "group": "F", "length_ang": 1.653, "bond_order": 0.58, "charge": -0.61, "hydrogen_bonds_accepted": 0, "angle_from_the_leaving_atom": 153}, {"atoms": "Si2–F4", "group": "F", "length_ang": 1.685, "bond_order": 0.52, "charge": -0.61, "hydrogen_bonds_accepted": 1, "angle_from_the_leaving_atom": 88}, {"atoms": "Si2–F7", "group": "F", "length_ang": 1.633, "bond_order": 0.58, "charge": -0.61, "hydrogen_bonds_accepted": 0, "angle_from_the_leaving_atom": 105}, {"atoms": "Si2–F8", "group": "FH", "length_ang": 2.607, "bond_order": 0.09, "charge": -0.54, "hydrogen_bonds_accepted": 0, "angle_from_the_leaving_atom": 79}], "other_changing_bonds": [{"atoms": "F8–H22", "length_ang": 1.007, "bond_order": 0.56}, {"atoms": "F9–H17", "length_ang": 1.074, "bond_order": 0.48}, {"atoms": "O10–H17", "length_ang": 1.295, "bond_order": 0.34}, {"atoms": "O12–H22", "length_ang": 1.43, "bond_order": 0.25}]}, {"point": "intermediate 2", "what": "an adduct", "molecules": "Si₂H₄OF₅⁻ + HF + 3 H₂O", "free_energy_at_25_C_kJ_per_mol": {"ωB97M-V": -42.7, "PBE0-D3(BJ)": -26.1, "r²SCAN-D4": -44.6, "LC-ωPBE-D3(BJ)": -32.1, "ωB97M-V in C-PCM": -30.0}, "energy_without_thermal_terms_by_ωB97M-V_kJ_per_mol": -119.5, "centre": "Si2", "centre's_charge": 2.01, "centre's_neighbours": [{"atoms": "Si2–O5", "group": "OH(Si), which leaves", "length_ang": 1.898, "bond_order": 0.39, "charge": -0.84, "hydrogen_bonds_accepted": 0}, {"atoms": "Si2–F1", "group": "F", "length_ang": 1.705, "bond_order": 0.49, "charge": -0.61, "hydrogen_bonds_accepted": 1, "angle_from_the_leaving_atom": 87}, {"atoms": "Si2–F3", "group": "F", "length_ang": 1.672, "bond_order": 0.54, "charge": -0.64, "hydrogen_bonds_accepted": 0, "angle_from_the_leaving_atom": 179}, {"atoms": "Si2–F4", "group": "F", "length_ang": 1.71, "bond_order": 0.49, "charge": -0.61, "hydrogen_bonds_accepted": 1, "angle_from_the_leaving_atom": 87}, {"atoms": "Si2–F7", "group": "F", "length_ang": 1.682, "bond_order": 0.52, "charge": -0.65, "hydrogen_bonds_accepted": 0, "angle_from_the_leaving_atom": 88}, {"atoms": "Si2–F8", "group": "F", "length_ang": 1.689, "bond_order": 0.51, "charge": -0.63, "hydrogen_bonds_accepted": 0, "angle_from_the_leaving_atom": 86}]}, {"point": "saddle 3", "what": "Between the two ends of its descents, Si2–O5 breaks.", "unstable_mode_per_cm": "53i", "that_mode_mostly_changes": ["Si2–O5"], "free_energy_at_25_C_kJ_per_mol": {"ωB97M-V": -17.7, "PBE0-D3(BJ)": -6.4, "r²SCAN-D4": -20.4, "LC-ωPBE-D3(BJ)": -5.8, "ωB97M-V in C-PCM": -7.9}, "energy_without_thermal_terms_by_ωB97M-V_kJ_per_mol": -87.3, "centre": "Si2", "centre's_charge": 2.08, "centre's_neighbours": [{"atoms": "Si2–O5", "group": "OH(Si), which leaves", "length_ang": 3.066, "bond_order": 0.04, "charge": -0.89, "hydrogen_bonds_accepted": 1}, {"atoms": "Si2–F1", "group": "F", "length_ang": 1.638, "bond_order": 0.59, "charge": -0.61, "hydrogen_bonds_accepted": 0, "angle_from_the_leaving_atom": 71}, {"atoms": "Si2–F3", "group": "F", "length_ang": 1.623, "bond_order": 0.6, "charge": -0.6, "hydrogen_bonds_accepted": 0, "angle_from_the_leaving_atom": 175}, {"atoms": "Si2–F4", "group": "F", "length_ang": 1.697, "bond_order": 0.52, "charge": -0.6, "hydrogen_bonds_accepted": 1, "angle_from_the_leaving_atom": 91}, {"atoms": "Si2–F7", "group": "F", "length_ang": 1.668, "bond_order": 0.55, "charge": -0.62, "hydrogen_bonds_accepted": 0, "angle_from_the_leaving_atom": 80}, {"atoms": "Si2–F8", "group": "F", "length_ang": 1.639, "bond_order": 0.59, "charge": -0.61, "hydrogen_bonds_accepted": 0, "angle_from_the_leaving_atom": 72}]}, {"point": "the products' complex", "molecules": "SiH₂OF₅⁻ + SiH₄O + HF + 2 H₂O", "free_energy_at_25_C_kJ_per_mol": {"ωB97M-V": -39.9, "PBE0-D3(BJ)": -26.8, "r²SCAN-D4": -44.8, "LC-ωPBE-D3(BJ)": -29.8, "ωB97M-V in C-PCM": -26.4}, "energy_without_thermal_terms_by_ωB97M-V_kJ_per_mol": -112.6, "centre": "Si2", "centre's_charge": 2.02, "centre's_neighbours": [{"atoms": "Si2–O5", "group": "OH(Si), which leaves", "length_ang": 5.124, "bond_order": 0, "charge": -0.9, "hydrogen_bonds_accepted": 1}, {"atoms": "Si2–F1", "group": "F", "length_ang": 1.679, "bond_order": 0.53, "charge": -0.65, "hydrogen_bonds_accepted": 0}, {"atoms": "Si2–F3", "group": "F", "length_ang": 1.679, "bond_order": 0.53, "charge": -0.64, "hydrogen_bonds_accepted": 0}, {"atoms": "Si2–F4", "group": "F", "length_ang": 1.671, "bond_order": 0.54, "charge": -0.64, "hydrogen_bonds_accepted": 0}, {"atoms": "Si2–F7", "group": "F", "length_ang": 1.719, "bond_order": 0.48, "charge": -0.61, "hydrogen_bonds_accepted": 1}, {"atoms": "Si2–F8", "group": "F", "length_ang": 1.7, "bond_order": 0.49, "charge": -0.61, "hydrogen_bonds_accepted": 1}, {"atoms": "Si2–O11", "group": "OH₂", "length_ang": 1.918, "bond_order": 0.38, "charge": -0.7, "hydrogen_bonds_accepted": 0}]}], "barrier": {"at_25_C_kJ_per_mol": {"ωB97M-V": 25.0, "PBE0-D3(BJ)": 34.3, "r²SCAN-D4": 26.8, "LC-ωPBE-D3(BJ)": 33.7, "ωB97M-V in C-PCM": 34.3}, "range_over_the_methods_kJ_per_mol": 9.3, "that_range_as_percent_of_ωB97M-V's_barrier": 37, "by_ωB97M-V_it_runs": "from intermediate 2 to saddle 3", "its_parts_by_ωB97M-V_kJ_per_mol": {"energy_in_a_vacuum": 17.0, "the_continuum": 15.2, "zero_point_energy": -2.9, "thermal_enthalpy": 1.3, "minus_T_times_entropy": -5.4}, "the_same_rise_by_the_structures'_B3LYP-D4_kJ_per_mol": 24.9}, "rates": [{"celsius": 25, "barrier_by_ωB97M-V_kJ_per_mol": 25.0, "log10_of_the_rate_per_second_with_1_mol_per_L_of_etchant": {"ωB97M-V": 8.4, "PBE0-D3(BJ)": 6.8, "r²SCAN-D4": 8.1, "LC-ωPBE-D3(BJ)": 6.9, "ωB97M-V in C-PCM": 6.8}}, {"celsius": 80, "barrier_by_ωB97M-V_kJ_per_mol": 31.6, "log10_of_the_rate_per_second_with_1_mol_per_L_of_etchant": {"ωB97M-V": 8.2, "PBE0-D3(BJ)": 6.5, "r²SCAN-D4": 8.3, "LC-ωPBE-D3(BJ)": 6.4, "ωB97M-V in C-PCM": 6.3}}], "another_path": {"mechanism": "associative: the centre takes a new group, and the bond breaks afterwards", "points": ["the reactants' complex", "saddle 1", "intermediate 1", {"point": "saddle 4", "what": "Between the two ends of its descents, Si2–F8 forms, H17 moves from F9 to O10, H22 moves from F8 to O12 and H23 moves from O12 to F9.", "unstable_mode_per_cm": "46i", "that_mode_mostly_changes": ["Si2–F8"], "free_energy_at_25_C_kJ_per_mol": {"ωB97M-V": 1.1, "PBE0-D3(BJ)": 13.6, "r²SCAN-D4": -1.8, "LC-ωPBE-D3(BJ)": 11.3, "ωB97M-V in C-PCM": 12.0}, "energy_without_thermal_terms_by_ωB97M-V_kJ_per_mol": -70.2, "centre": "Si2", "centre's_charge": 2.03, "centre's_neighbours": [{"atoms": "Si2–O5", "group": "O(Si), which leaves", "length_ang": 1.695, "bond_order": 0.62, "charge": -1.0, "hydrogen_bonds_accepted": 1}, {"atoms": "Si2–F1", "group": "F", "length_ang": 1.686, "bond_order": 0.53, "charge": -0.62, "hydrogen_bonds_accepted": 0, "angle_from_the_leaving_atom": 89}, {"atoms": "Si2–F3", "group": "F", "length_ang": 1.654, "bond_order": 0.58, "charge": -0.61, "hydrogen_bonds_accepted": 0, "angle_from_the_leaving_atom": 152}, {"atoms": "Si2–F4", "group": "F", "length_ang": 1.685, "bond_order": 0.52, "charge": -0.61, "hydrogen_bonds_accepted": 1, "angle_from_the_leaving_atom": 89}, {"atoms": "Si2–F7", "group": "F", "length_ang": 1.633, "bond_order": 0.58, "charge": -0.61, "hydrogen_bonds_accepted": 0, "angle_from_the_leaving_atom": 105}, {"atoms": "Si2–F8", "group": "FH", "length_ang": 2.649, "bond_order": 0.08, "charge": -0.55, "hydrogen_bonds_accepted": 0, "angle_from_the_leaving_atom": 78}], "other_changing_bonds": [{"atoms": "F8–H22", "length_ang": 1.006, "bond_order": 0.56}, {"atoms": "F9–H17", "length_ang": 1.076, "bond_order": 0.47}, {"atoms": "O10–H17", "length_ang": 1.291, "bond_order": 0.35}, {"atoms": "O12–H22", "length_ang": 1.433, "bond_order": 0.25}]}, {"point": "intermediate 3", "what": "an adduct", "molecules": "Si₂H₃OF₅²⁻ + HF + H₃O⁺ + 2 H₂O", "free_energy_at_25_C_kJ_per_mol": {"ωB97M-V": -35.0, "PBE0-D3(BJ)": -19.2, "r²SCAN-D4": -42.1, "LC-ωPBE-D3(BJ)": -24.8, "ωB97M-V in C-PCM": -19.2}, "energy_without_thermal_terms_by_ωB97M-V_kJ_per_mol": -113.9, "centre": "Si2", "centre's_charge": 1.98, "centre's_neighbours": [{"atoms": "Si2–O5", "group": "O(Si), which leaves", "length_ang": 1.801, "bond_order": 0.48, "charge": -0.96, "hydrogen_bonds_accepted": 1}, {"atoms": "Si2–F1", "group": "F", "length_ang": 1.701, "bond_order": 0.5, "charge": -0.64, "hydrogen_bonds_accepted": 0, "angle_from_the_leaving_atom": 89}, {"atoms": "Si2–F3", "group": "F", "length_ang": 1.693, "bond_order": 0.53, "charge": -0.65, "hydrogen_bonds_accepted": 0, "angle_from_the_leaving_atom": 179}, {"atoms": "Si2–F4", "group": "F", "length_ang": 1.692, "bond_order": 0.51, "charge": -0.65, "hydrogen_bonds_accepted": 0, "angle_from_the_leaving_atom": 89}, {"atoms": "Si2–F7", "group": "F", "length_ang": 1.724, "bond_order": 0.48, "charge": -0.62, "hydrogen_bonds_accepted": 1, "angle_from_the_leaving_atom": 90}, {"atoms": "Si2–F8", "group": "F", "length_ang": 1.734, "bond_order": 0.47, "charge": -0.61, "hydrogen_bonds_accepted": 1, "angle_from_the_leaving_atom": 89}]}, {"point": "saddle 5", "what": "Between the two ends of its descents, H18 moves from O10 to O5.", "unstable_mode_per_cm": "437i", "that_mode_mostly_changes": ["O5–H18", "O10–H18"], "free_energy_at_25_C_kJ_per_mol": {"ωB97M-V": -41.3, "PBE0-D3(BJ)": -25.6, "r²SCAN-D4": -48.1, "LC-ωPBE-D3(BJ)": -31.1, "ωB97M-V in C-PCM": -26.9}, "energy_without_thermal_terms_by_ωB97M-V_kJ_per_mol": -114.7, "note": "By ωB97M-V, with the thermal terms, it lies under a neighbouring minimum, and so is no barrier from that side.", "centre": "Si2", "centre's_charge": 1.99, "centre's_neighbours": [{"atoms": "Si2–O5", "group": "O(Si), which leaves", "length_ang": 1.831, "bond_order": 0.45, "charge": -0.92, "hydrogen_bonds_accepted": 1}, {"atoms": "Si2–F1", "group": "F", "length_ang": 1.697, "bond_order": 0.5, "charge": -0.63, "hydrogen_bonds_accepted": 0, "angle_from_the_leaving_atom": 87}, {"atoms": "Si2–F3", "group": "F", "length_ang": 1.684, "bond_order": 0.53, "charge": -0.64, "hydrogen_bonds_accepted": 0, "angle_from_the_leaving_atom": 179}, {"atoms": "Si2–F4", "group": "F", "length_ang": 1.686, "bond_order": 0.51, "charge": -0.65, "hydrogen_bonds_accepted": 0, "angle_from_the_leaving_atom": 89}, {"atoms": "Si2–F7", "group": "F", "length_ang": 1.717, "bond_order": 0.49, "charge": -0.62, "hydrogen_bonds_accepted": 1, "angle_from_the_leaving_atom": 89}, {"atoms": "Si2–F8", "group": "F", "length_ang": 1.727, "bond_order": 0.47, "charge": -0.61, "hydrogen_bonds_accepted": 1, "angle_from_the_leaving_atom": 89}], "other_changing_bonds": [{"atoms": "O5–H18", "length_ang": 1.221, "bond_order": 0.39}, {"atoms": "O10–H18", "length_ang": 1.191, "bond_order": 0.43}]}, "intermediate 2", "saddle 3", "the products' complex"], "barrier_at_25_C_kJ_per_mol": {"ωB97M-V": 25.0, "PBE0-D3(BJ)": 33.6, "r²SCAN-D4": 26.0, "LC-ωPBE-D3(BJ)": 33.7, "ωB97M-V in C-PCM": 34.3}}, "other_minima": [{"point": "intermediate 4", "what": "an adduct", "molecules": "Si₂H₅O₂F₄⁻ + 2 HF + 2 H₂O", "free_energy_at_25_C_kJ_per_mol": {"ωB97M-V": -16.4, "PBE0-D3(BJ)": -3.0, "r²SCAN-D4": -21.5, "LC-ωPBE-D3(BJ)": -9.0, "ωB97M-V in C-PCM": -3.5}, "energy_without_thermal_terms_by_ωB97M-V_kJ_per_mol": -93.9, "centre": "Si2", "centre's_charge": 1.98, "centre's_neighbours": [{"atoms": "Si2–O5", "group": "O(Si), which leaves", "length_ang": 1.736, "bond_order": 0.55, "charge": -1.01, "hydrogen_bonds_accepted": 1}, {"atoms": "Si2–F1", "group": "F", "length_ang": 1.674, "bond_order": 0.54, "charge": -0.64, "hydrogen_bonds_accepted": 0, "angle_from_the_leaving_atom": 95}, {"atoms": "Si2–F3", "group": "F", "length_ang": 1.717, "bond_order": 0.48, "charge": -0.61, "hydrogen_bonds_accepted": 1, "angle_from_the_leaving_atom": 89}, {"atoms": "Si2–F4", "group": "F", "length_ang": 1.693, "bond_order": 0.51, "charge": -0.63, "hydrogen_bonds_accepted": 0, "angle_from_the_leaving_atom": 91}, {"atoms": "Si2–F7", "group": "F", "length_ang": 1.686, "bond_order": 0.53, "charge": -0.64, "hydrogen_bonds_accepted": 0, "angle_from_the_leaving_atom": 171}, {"atoms": "Si2–O10", "group": "OH₂", "length_ang": 1.955, "bond_order": 0.35, "charge": -0.69, "hydrogen_bonds_accepted": 0, "angle_from_the_leaving_atom": 87}]}, {"point": "intermediate 5", "what": "an adduct", "molecules": "Si₂H₅O₂F₄⁻ + 2 HF + 2 H₂O", "free_energy_at_25_C_kJ_per_mol": {"ωB97M-V": -9.7, "PBE0-D3(BJ)": 2.0, "r²SCAN-D4": -15.9, "LC-ωPBE-D3(BJ)": -4.4, "ωB97M-V in C-PCM": 0.4}, "energy_without_thermal_terms_by_ωB97M-V_kJ_per_mol": -81.1, "centre": "Si2", "centre's_charge": 1.98, "centre's_neighbours": [{"atoms": "Si2–O5", "group": "OH(Si), which leaves", "length_ang": 1.902, "bond_order": 0.38, "charge": -0.84, "hydrogen_bonds_accepted": 0}, {"atoms": "Si2–F1", "group": "F", "length_ang": 1.681, "bond_order": 0.53, "charge": -0.64, "hydrogen_bonds_accepted": 0, "angle_from_the_leaving_atom": 88}, {"atoms": "Si2–F3", "group": "F", "length_ang": 1.698, "bond_order": 0.49, "charge": -0.61, "hydrogen_bonds_accepted": 1, "angle_from_the_leaving_atom": 87}, {"atoms": "Si2–F4", "group": "F", "length_ang": 1.692, "bond_order": 0.51, "charge": -0.63, "hydrogen_bonds_accepted": 0, "angle_from_the_leaving_atom": 86}, {"atoms": "Si2–F7", "group": "F", "length_ang": 1.674, "bond_order": 0.54, "charge": -0.64, "hydrogen_bonds_accepted": 0, "angle_from_the_leaving_atom": 180}, {"atoms": "Si2–O10", "group": "OH", "length_ang": 1.788, "bond_order": 0.5, "charge": -0.8, "hydrogen_bonds_accepted": 1, "angle_from_the_leaving_atom": 88}]}], "ways_into_side_wells": [{"from": "intermediate 1", "to": "intermediate 4", "point": "saddle 6", "what": "Between the two ends of its descents, Si2–O10 forms.", "unstable_mode_per_cm": "84i", "that_mode_mostly_changes": ["Si2–O10"], "free_energy_at_25_C_kJ_per_mol": {"ωB97M-V": 0.6, "PBE0-D3(BJ)": 14.0, "r²SCAN-D4": -0.9, "LC-ωPBE-D3(BJ)": 11.2, "ωB97M-V in C-PCM": 12.2}, "energy_without_thermal_terms_by_ωB97M-V_kJ_per_mol": -69.6, "centre": "Si2", "centre's_charge": 2.03, "centre's_neighbours": [{"atoms": "Si2–O5", "group": "O(Si), which leaves", "length_ang": 1.683, "bond_order": 0.64, "charge": -1.0, "hydrogen_bonds_accepted": 1}, {"atoms": "Si2–F1", "group": "F", "length_ang": 1.631, "bond_order": 0.59, "charge": -0.61, "hydrogen_bonds_accepted": 0, "angle_from_the_leaving_atom": 109}, {"atoms": "Si2–F3", "group": "F", "length_ang": 1.699, "bond_order": 0.51, "charge": -0.6, "hydrogen_bonds_accepted": 1, "angle_from_the_leaving_atom": 89}, {"atoms": "Si2–F4", "group": "F", "length_ang": 1.687, "bond_order": 0.52, "charge": -0.62, "hydrogen_bonds_accepted": 0, "angle_from_the_leaving_atom": 90}, {"atoms": "Si2–F7", "group": "F", "length_ang": 1.645, "bond_order": 0.59, "charge": -0.6, "hydrogen_bonds_accepted": 0, "angle_from_the_leaving_atom": 145}, {"atoms": "Si2–O10", "group": "OH₂", "length_ang": 2.895, "bond_order": 0.07, "charge": -0.79, "hydrogen_bonds_accepted": 0, "angle_from_the_leaving_atom": 74}]}, {"from": "intermediate 4", "to": "intermediate 5", "point": "saddle 7", "what": "Between the two ends of its descents, H16 moves from O12 to F8, H17 moves from F8 to O11, H19 moves from O10 to F9, H21 moves from O11 to O5 and H22 moves from F9 to O12.", "unstable_mode_per_cm": "515i", "that_mode_mostly_changes": ["O11–H21", "O5–H21"], "free_energy_at_25_C_kJ_per_mol": {"ωB97M-V": 2.3, "PBE0-D3(BJ)": 8.1, "r²SCAN-D4": -13.4, "LC-ωPBE-D3(BJ)": 2.1, "ωB97M-V in C-PCM": 17.0}, "energy_without_thermal_terms_by_ωB97M-V_kJ_per_mol": -69.9, "centre": "Si2", "centre's_charge": 1.98, "centre's_neighbours": [{"atoms": "Si2–O5", "group": "OH(Si), which leaves", "length_ang": 1.822, "bond_order": 0.45, "charge": -0.9, "hydrogen_bonds_accepted": 0}, {"atoms": "Si2–F1", "group": "F", "length_ang": 1.674, "bond_order": 0.54, "charge": -0.64, "hydrogen_bonds_accepted": 0, "angle_from_the_leaving_atom": 90}, {"atoms": "Si2–F3", "group": "F", "length_ang": 1.7, "bond_order": 0.49, "charge": -0.61, "hydrogen_bonds_accepted": 1, "angle_from_the_leaving_atom": 88}, {"atoms": "Si2–F4", "group": "F", "length_ang": 1.69, "bond_order": 0.51, "charge": -0.63, "hydrogen_bonds_accepted": 0, "angle_from_the_leaving_atom": 88}, {"atoms": "Si2–F7", "group": "F", "length_ang": 1.676, "bond_order": 0.54, "charge": -0.64, "hydrogen_bonds_accepted": 0, "angle_from_the_leaving_atom": 177}, {"atoms": "Si2–O10", "group": "OH₂", "length_ang": 1.865, "bond_order": 0.42, "charge": -0.72, "hydrogen_bonds_accepted": 0, "angle_from_the_leaving_atom": 89}], "other_changing_bonds": [{"atoms": "O5–H21", "length_ang": 1.183, "bond_order": 0.43}, {"atoms": "F8–H16", "length_ang": 1.271, "bond_order": 0.3}, {"atoms": "F8–H17", "length_ang": 1.483, "bond_order": 0.17}, {"atoms": "F9–H19", "length_ang": 1.354, "bond_order": 0.24}, {"atoms": "F9–H22", "length_ang": 1.412, "bond_order": 0.21}, {"atoms": "O10–H19", "length_ang": 1.062, "bond_order": 0.58}, {"atoms": "O11–H17", "length_ang": 1.021, "bond_order": 0.66}, {"atoms": "O11–H21", "length_ang": 1.233, "bond_order": 0.39}, {"atoms": "O12–H16", "length_ang": 1.104, "bond_order": 0.53}, {"atoms": "O12–H22", "length_ang": 1.042, "bond_order": 0.62}]}], "net_reaction": {"about": "That bond's reaction with the neutral reagent, between separate molecules in the continuum with no explicit water, each at 1 mol/L but for water, which is pure. Against eight measured equilibria, ωB97M-V's net reactions are 28 kJ/mol (109%) too favourable for the four in which HF replaces a borate's OH, and 6 (47%) off on average for the rest. Against the NBS tables (Wagman et al., J. Phys. Chem. Ref. Data 11, Suppl. 2, 1982), ωB97M-V in SMD hydrates a lone HF 14 kJ/mol (43%) too weakly, and a water 4 kJ/mol (16%) too strongly, which by itself makes the side with HF too high.", "smiles": "F + F[Si](F)(F)O[SiH3] >> F[Si](F)(F)F + O[SiH3]", "free_energy_at_25_C_kJ_per_mol": {"ωB97M-V": -10.3, "PBE0-D3(BJ)": -9.0, "r²SCAN-D4": -14.7, "LC-ωPBE-D3(BJ)": -5.9, "CCSD(T)": -10.4, "ωB97M-V in C-PCM": -7.1}, "energy_without_thermal_terms_by_ωB97M-V_kJ_per_mol": -5.2}, "other_saddles_or_held_points": {"about": "These are the structures' own B3LYP-D4 energies, with no thermal terms, above the reactants' complex. None is on the paths above.", "list": [{"between": ["the products' complex", "intermediate 3"], "is_a_saddle": true, "energy_kJ_per_mol": -29.3, "changing_bonds_ang": ["Si–O 3.15", "O–H 1.02"]}, {"between": ["the products' complex", "an adduct"], "is_a_saddle": true, "energy_kJ_per_mol": -21.6, "changing_bonds_ang": ["Si–O 3.15"]}, {"between": ["an adduct", "an adduct"], "is_a_saddle": true, "energy_kJ_per_mol": -17.1, "changing_bonds_ang": ["F–H 1.16", "F–H 1.06", "F–H 1.12", "O–H 1.32", "O–H 1.25", "O–H 1.16"]}, {"between": ["intermediate 4", "an adduct"], "is_a_saddle": true, "energy_kJ_per_mol": -6.8, "changing_bonds_ang": ["Si–F 3.01", "F–H 1.07", "O–H 1.29"]}, {"between": ["the reactants' complex", "an adduct"], "is_a_saddle": false, "energy_kJ_per_mol": 10.5, "changing_bonds_ang": ["Si–O 3.37"]}]}, "starts_in_the_search": 8523, "series": ["Si–OSiH₃, with OH or F on the centre, in which what changes is the number of F groups on the centre", "Si–OSiH₃, with F or OSiH₃ on the centre, in which what changes is the number of OSiH₃ groups on the centre", "SiF₃ bound to another Si through O, in which what changes is the group that leaves", "Si–OSiH₃, with F or CH₃ on the centre, in which what changes is the number of CH₃ groups on the centre", "SiF₃ bound to SiH₃ through a bridge, in which what changes is the bridge", "SiF₃–OSiH₃ with each etchant"], "structures_ang": {"the separate cluster": ["F -0.840 -1.371 2.127", "Si -1.008 -0.107 1.184", "F -0.867 1.173 2.108", "F -2.503 -0.129 0.655", "O 0.038 -0.112 0.014", "Si 1.081 0.096 -1.262", "H 1.416 1.532 -1.351", "H 0.395 -0.367 -2.486", "H 2.287 -0.714 -0.989"], "the reactants' complex": ["F 1.082 0.636 -0.873", "Si 1.959 -0.658 -0.610", "F 1.224 -1.939 -1.187", "F 3.215 -0.468 -1.575", "O 2.512 -0.809 0.863", "Si 2.269 -1.203 2.463", "F -0.285 -0.959 0.926", "F -1.422 2.303 -2.589", "F -1.972 -1.111 -0.607", "O -0.634 1.659 1.550", "O -1.096 -0.489 -3.179", "O -2.398 1.563 -0.517", "H 3.618 -1.255 3.067", "H 1.621 -2.527 2.558", "H 1.463 -0.154 3.118", "H -1.830 2.015 -1.687", "H -1.128 -1.063 0.162", "H -0.448 0.699 1.440", "H -1.049 1.738 2.422", "H -1.382 -0.781 -2.290", "H -1.134 0.483 -3.123", "H -1.791 1.740 0.250", "H -2.396 0.580 -0.583"], "saddle 1": ["F 1.780 -2.695 0.230", "Si 2.301 -1.273 0.723", "F 3.798 -1.670 1.172", "F 2.627 -0.276 -0.475", "O 1.678 -0.658 2.053", "Si 0.348 0.028 2.781", "F 0.160 -0.751 -0.106", "F -0.032 1.518 -3.358", "F -2.158 -1.166 0.117", "O -0.222 1.744 -0.974", "O 0.331 -1.274 -2.840", "O -2.843 1.531 -0.243", "H -0.769 -0.939 2.795", "H -0.034 1.271 2.080", "H 0.767 0.336 4.166", "H -0.126 1.640 -2.335", "H -1.163 -1.030 0.041", "H -1.179 1.812 -0.722", "H 0.039 0.860 -0.617", "H 0.295 -1.157 -1.870", "H 0.222 -0.367 -3.181", "H -3.060 1.944 0.607", "H -2.760 0.576 -0.045"], "intermediate 1": ["F -1.237 -1.662 -2.638", "Si 0.063 -1.686 -1.556", "F -0.935 -2.323 -0.410", "F 1.355 -1.846 -0.449", "O 0.269 -0.057 -1.614", "Si -0.453 1.199 -2.409", "F 0.863 -2.691 -2.564", "F -1.562 1.590 0.953", "F 0.414 -0.968 3.319", "O -1.738 -0.679 1.751", "O 1.940 -0.253 1.647", "O 1.098 2.227 1.112", "H -0.226 1.080 -3.870", "H 0.186 2.441 -1.917", "H -1.908 1.250 -2.142", "H 1.394 2.574 0.257", "H -0.996 -0.825 2.387", "H -1.573 -1.307 1.022", "H -1.637 0.619 1.278", "H 1.118 -0.650 2.581", "H 1.758 -0.801 0.851", "H 0.132 2.087 1.010", "H 1.676 0.681 1.403"], "saddle 2": ["F -2.708 -1.056 -1.184", "Si -1.203 -1.650 -0.721", "F -1.981 -2.632 0.358", "F 0.240 -2.044 0.055", "O -0.490 -0.185 -1.197", "Si -1.161 1.139 -1.942", "F -0.991 -2.644 -2.000", "F -1.596 -0.178 1.394", "F 2.301 1.209 1.225", "O 2.139 0.151 -0.887", "O 1.563 -1.300 2.413", "O -0.299 1.882 1.520", "H -1.719 0.780 -3.267", "H -0.045 2.096 -2.132", "H -2.208 1.775 -1.113", "H 0.666 1.693 1.462", "H 2.259 0.730 0.266", "H 1.169 -0.063 -1.004", "H 2.604 -0.702 -0.868", "H 1.890 -0.416 2.169", "H 1.054 -1.578 1.629", "H -1.053 0.669 1.451", "H -0.430 2.325 2.373"], "intermediate 2": ["F 0.148 -0.110 1.932", "Si 0.856 1.305 1.298", "F 1.815 1.535 2.648", "F 2.056 0.344 0.551", "O -0.205 1.022 -0.249", "Si 0.038 1.747 -1.759", "F -0.408 2.214 1.934", "F 1.469 2.658 0.491", "F -2.263 -2.607 -0.066", "O -2.540 0.069 0.008", "O 1.652 -1.685 -1.205", "O -0.024 -2.512 0.723", "H -0.883 1.033 -2.671", "H 1.439 1.544 -2.167", "H -0.312 3.181 -1.713", "H 0.592 -2.349 -0.043", "H -2.526 -0.917 -0.015", "H -2.922 0.304 0.868", "H -1.142 0.604 -0.093", "H 2.466 -2.194 -1.345", "H 1.916 -0.921 -0.649", "H 0.037 -1.679 1.246", "H -1.258 -2.588 0.276"], "saddle 3": ["F -0.422 1.917 1.622", "Si 1.091 1.321 1.826", "F 1.660 1.825 3.260", "F 0.379 -0.080 2.468", "O 0.081 0.594 -0.976", "Si 0.423 1.856 -1.994", "F 1.692 2.608 0.953", "F 2.209 0.352 1.121", "F -2.314 -2.450 0.713", "O -2.455 0.028 -0.406", "O 1.245 -1.873 -1.054", "O 0.010 -2.478 1.238", "H -0.147 1.603 -3.343", "H 1.896 1.938 -2.093", "H -0.136 3.132 -1.485", "H 0.500 -2.340 0.377", "H -2.479 -0.875 -0.019", "H -3.001 -0.026 -1.206", "H -0.878 0.393 -0.770", "H 0.856 -0.965 -1.109", "H 0.891 -2.348 -1.822", "H 0.183 -1.657 1.750", "H -1.286 -2.477 0.951"], "the products' complex": ["F -3.008 2.423 -1.108", "Si -2.563 0.874 -0.637", "F -3.986 0.242 -1.266", "F -3.167 1.074 0.908", "O 1.899 -0.767 1.277", "Si 3.516 -0.893 1.611", "F -2.040 -0.721 -0.262", "F -1.016 1.440 -0.220", "F 0.600 -0.183 -2.588", "O 0.417 -1.607 -0.732", "O -1.824 0.633 -2.390", "O 0.376 1.221 2.088", "H 3.740 -1.103 3.064", "H 4.247 0.328 1.186", "H 4.006 -2.065 0.851", "H 0.574 -0.889 -1.683", "H -0.501 -1.386 -0.439", "H 1.022 -1.315 0.013", "H -0.863 0.346 -2.481", "H 1.352 -0.010 1.649", "H -2.353 0.053 -2.964", "H -0.216 0.973 2.815", "H -0.210 1.332 1.307"], "saddle 4": ["F -2.846 -0.936 -0.829", "Si -1.343 -1.521 -0.335", "F -2.143 -2.478 0.751", "F 0.081 -1.912 0.475", "O -0.634 -0.057 -0.810", "Si -1.310 1.263 -1.554", "F -1.113 -2.531 -1.597", "F -1.743 -0.013 1.806", "F 2.105 1.748 1.396", "O 2.028 0.355 -0.515", "O 2.791 -2.178 0.065", "O -0.447 2.029 2.108", "H -1.887 0.909 -2.872", "H -0.194 2.217 -1.760", "H -2.341 1.909 -0.710", "H -0.807 2.770 1.596", "H 2.096 1.103 0.535", "H 1.063 0.147 -0.634", "H 2.454 -0.525 -0.340", "H 1.838 -2.355 0.191", "H 3.050 -2.719 -0.697", "H -1.200 0.828 1.897", "H 0.501 1.946 1.835"], "intermediate 3": ["F -2.537 -1.166 -0.858", "Si -1.234 -1.180 0.235", "F -1.966 -2.425 1.117", "F 0.078 -1.142 1.302", "O -0.482 0.157 -0.710", "Si -1.219 1.101 -1.848", "F -0.398 -2.335 -0.734", "F -2.039 -0.001 1.219", "F 1.883 1.533 1.965", "O 1.949 0.387 -0.396", "O 2.319 -2.163 -0.547", "O -0.470 1.826 2.334", "H -1.525 0.353 -3.092", "H -0.248 2.175 -2.180", "H -2.460 1.727 -1.333", "H -0.765 2.676 1.971", "H 2.069 0.757 0.519", "H 0.880 0.321 -0.538", "H 2.250 -0.587 -0.414", "H 1.358 -2.354 -0.644", "H 2.726 -2.449 -1.379", "H -1.032 1.135 1.898", "H 0.861 1.654 2.113"], "saddle 5": ["F -2.612 -0.997 -0.721", "Si -1.182 -1.247 0.158", "F -1.807 -2.647 0.856", "F 0.271 -1.396 1.000", "O -0.540 0.289 -0.605", "Si -1.438 1.419 -1.438", "F -0.514 -2.149 -1.142", "F -1.813 -0.292 1.451", "F 2.107 1.287 1.922", "O 1.860 0.533 -0.634", "O 2.221 -1.992 -1.309", "O -0.222 1.569 2.485", "H -0.509 2.549 -1.686", "H -2.581 1.895 -0.629", "H -1.912 0.898 -2.740", "H 1.115 1.387 2.175", "H 2.123 0.739 0.295", "H 0.674 0.427 -0.609", "H 2.172 -0.395 -0.859", "H 2.497 -2.123 -2.229", "H 1.252 -2.161 -1.301", "H -0.802 0.858 2.113", "H -0.360 1.551 3.446"], "intermediate 4": ["F 0.593 -0.549 -2.732", "Si 0.160 0.690 -1.693", "F -1.299 -0.108 -1.266", "F 1.547 1.597 -2.040", "O 0.924 -0.001 -0.296", "Si 2.358 0.376 0.419", "F -0.687 1.535 -2.882", "F -1.192 -2.623 2.022", "F -1.035 1.582 1.960", "O -0.392 2.160 -0.529", "O 0.320 -2.553 0.166", "O -2.280 -0.290 1.214", "H 3.520 0.071 -0.453", "H 2.417 1.802 0.822", "H 2.457 -0.466 1.637", "H -1.954 -1.133 1.606", "H -0.534 -2.619 1.217", "H -0.600 1.962 0.423", "H -1.131 2.685 -0.880", "H -0.096 -2.926 -0.628", "H 0.500 -1.591 -0.045", "H -1.602 0.718 1.688", "H -1.995 -0.317 0.269"], "intermediate 5": ["F 0.632 -0.638 -2.651", "Si 0.061 0.667 -1.758", "F -1.312 -0.228 -1.312", "F 1.498 1.526 -2.006", "O 0.920 -0.096 -0.243", "Si 2.296 0.505 0.537", "F -0.686 1.346 -3.093", "F -1.514 -2.366 2.166", "F -1.061 1.802 1.593", "O -0.520 1.980 -0.692", "O 0.463 -2.524 0.333", "O -2.426 -0.414 1.147", "H 3.503 0.267 -0.283", "H 2.102 1.941 0.801", "H 2.384 -0.258 1.800", "H -1.924 -1.496 1.743", "H -0.247 -2.571 1.014", "H -0.074 2.825 -0.846", "H -0.788 1.884 0.528", "H 0.126 -3.023 -0.428", "H 0.683 -1.084 -0.040", "H -1.974 0.401 1.483", "H -2.139 -0.445 0.207"], "saddle 6": ["F 0.566 -0.371 -3.229", "Si 0.274 0.380 -1.811", "F -0.786 -0.831 -1.265", "F 1.248 1.711 -2.165", "O 1.399 -0.154 -0.677", "Si 2.921 0.418 -0.334", "F -1.045 1.330 -2.060", "F -1.182 -1.386 2.504", "F -3.139 1.772 0.702", "O -0.296 1.820 0.635", "O 0.692 -2.040 1.140", "O -2.838 -0.612 0.490", "H 3.782 0.403 -1.539", "H 2.879 1.781 0.242", "H 3.479 -0.515 0.673", "H -2.359 -0.908 1.297", "H -0.381 -1.665 1.921", "H -0.097 1.156 1.312", "H -1.267 1.912 0.670", "H 0.488 -2.867 0.676", "H 0.878 -1.371 0.429", "H -3.044 0.756 0.615", "H -2.171 -0.717 -0.225"], "saddle 7": ["F 0.666 -0.668 -2.669", "Si 0.093 0.593 -1.728", "F -1.303 -0.283 -1.308", "F 1.473 1.536 -1.969", "O 0.906 -0.117 -0.260", "Si 2.266 0.487 0.518", "F -0.685 1.312 -3.027", "F -1.361 -2.334 2.083", "F -1.133 1.640 1.679", "O -0.565 1.962 -0.647", "O 0.433 -2.407 0.341", "O -2.367 -0.402 1.141", "H 3.483 0.282 -0.297", "H 2.083 1.917 0.831", "H 2.374 -0.299 1.769", "H -1.918 -1.292 1.615", "H -0.294 -2.433 1.057", "H -0.113 2.813 -0.756", "H -0.782 1.829 0.385", "H 0.095 -2.903 -0.423", "H 0.635 -1.237 0.008", "H -1.869 0.453 1.470", "H -2.116 -0.450 0.188"]}, "run_times": ["search by a learned potential (OrbMol-v2) plus a model of solvation, 3 runs (14 to 23 atoms): 235 to 1,105 s each on 16 vCPUs (AMD EPYC).", "convergence of saddles, with the descents to their ends, by B3LYP-D4 in C-PCM water, in PySCF, 14 runs (23 atoms): 268 to 775 s each on 8 vCPUs (AMD EPYC, Intel Xeon).", "relaxation of the lowest candidates by B3LYP-D4 in C-PCM water, in PySCF, 10 runs (23 atoms): 83 to 499 s each on 8 vCPUs (AMD EPYC, Intel Xeon).", "vibrations by B3LYP-D4 in C-PCM water, in PySCF, 15 runs (23 atoms): 461 to 837 s each on 16 vCPUs (AMD EPYC, Intel Xeon).", "def2-TZVPD single points in PySCF, in four functionals in SMD water, and in ωB97M-V also in C-PCM and a vacuum, 24 runs (2 to 23 atoms): 11 to 1,368 s each on 4 vCPUs (AMD EPYC, Intel Xeon).", "search by a learned potential (OrbMol-v2) plus a model of solvation, 4 runs (2 to 9 atoms): 11 to 175 s each on 4 vCPUs (AMD EPYC, Intel Xeon).", "relaxation of the lowest candidates by B3LYP-D4 in C-PCM water, in PySCF, 9 runs (2 to 14 atoms): 12 to 152 s each on 4 vCPUs (AMD EPYC, Intel Xeon).", "vibrations by B3LYP-D4 in C-PCM water, in PySCF, 6 runs (2 to 14 atoms): 7 to 282 s each on 4 vCPUs (AMD EPYC)."]}